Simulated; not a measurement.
{"formula": "C24H20BRb", "space_group": "I-42m", "property": "refractive index and optical absorption", "method": {"name": "r²SCAN+rVV10 by independent particles, moved to HSE06's gap, without excitons, local fields, phonons or spin–orbit coupling", "program": "dft", "known_error": "In our tests on 54 crystals with direct gaps over 1.2 eV, it missed the refractive index measured below the gap by 3% on average, while Abbe numbers were about a quarter too high, and absorption near the edge was often only half the measured."}, "notes": ["Local fields would lower the index and the absorption most for light polarised perpendicular to its chains.", "Coordinates of k are in the reciprocal axes of the conventional cell.", "The remaining notes are on the crystal's structure and ground state.", "The gap in r²SCAN+rVV10 is typically 20 to 30% too narrow, by our tests."], "structure": {"cell": {"a": 11.008, "c": 7.984}, "sites": [["Rb", "2a", 0, 0, 0], ["B", "2b", 0, 0, 0.5], ["C", "8i", 0.0824, 0.0824, 0.3729], ["C", "8i", 0.2096, 0.2096, 0.1164], ["C", "16j", 0.0395, 0.1926, 0.3065], ["C", "16j", 0.1014, 0.2554, 0.1812], ["H", "8i", 0.2571, 0.2571, 0.0168], ["H", "16j", 0.0459, 0.2292, 0.6482], ["H", "16j", 0.0644, 0.3398, 0.1328]], "relaxed_in": "r²SCAN+rVV10", "starting_structure": "a measured one from the Crystallography Open Database"}, "values": {"refractive_index_at_long_wavelengths": 1.76, "electronic_permittivity": 3.09, "refractive_index_at_589_nm": 1.81, "refractive_index_at_589_nm_by_polarisation": {"across c": 1.83, "along c": 1.75}, "birefringence_at_long_wavelengths": 0.076, "birefringence_at_589_nm": 0.086, "abbe_number": 22, "onset_of_direct_absorption_at_1_per_μm_eV": 4.79, "onset_above_band_gap_eV": 0.06, "onset_of_direct_absorption_at_10_per_μm_eV": 4.81, "direct_absorption_at_589_nm_per_μm": 0, "efficiency_of_an_ideal_solar_cell_0.5_μm_thick_by_direct_absorption_percent": 0.0}, "ground_state": {"method": "r²SCAN+rVV10", "program": "dft", "energy_above_hull_meV_per_atom": 133, "magnetic_order": "none"}, "notes_on_the_results": {"notes": ["Every transition is moved up by 0.76 eV, which makes the least direct gap 4.79 eV, as in HSE06. The band gap in HSE06 is 4.73 eV, and without phonons nothing is absorbed between the two.", "The transition across r²SCAN+rVV10's least direct gap, at a point near k = (0.02, 0, 0.46), is weak: its Kane energy 2|p|²/m is 0.63 eV, as a mean over polarisations (0.95 across c and 0.00 along c). That is summed over the 2 transitions within about 0.03 eV of the lowest. The first transition at that point whose mean Kane energy is 1 eV or more lies 0.55 eV higher. But absorption is strong just above that gap, so the transition across the least direct gap doesn't describe the edge.", "Up to 12 eV, the mean ε₂, smoothed, has peaks of 4.1 at 5.3 eV, 7.8 at 6.0 eV and 2.1 at 10.8 eV.", "The onsets share the error of HSE06's gap. In our tests on crystals other than halides to which it gave 4 to 6 eV, HSE06 missed 14 measured band gaps by 0.4 eV on average, nearly always too narrow, and 28 edges of absorption by as much, either way."]}, "run_times": {"this_property": ["HSE06 single point with band energies (46 atoms, 3×3×3 k-mesh, bands at 6 k-points): 64 s on 16 vCPUs (AMD EPYC).", "r²SCAN+rVV10 single point with independent-particle optics (46 atoms, 32 k-points, 115 empty bands): 6.6 min on 4 vCPUs (AMD EPYC).", "r²SCAN+rVV10 single point with independent-particle optics (46 atoms, 32 k-points, 1 k-point for the optics, 71 empty bands): 18 s on 16 vCPUs (AMD EPYC).", "Together these used 48 vCPU-minutes."]}}